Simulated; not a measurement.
{"series": "In on Cd in CdTe", "what_changes": "the dopant's concentration, and with it the shape of its ordered array", "about": "These values are gathered from the members' own records, and the series may have further members that aren't given here. A pair of members is compared in the methods that have both. The methods disagree on it if two put it in opposite orders, each by more than any stated margin, and it's otherwise too close to tell if one is within that margin. Signs are counted likewise. A percentage is null where the mean size is within the margin. Agreement between methods doesn't show that they're right.", "quantities": [{"quantity": "the gap between the cell's own filled and empty bands, at the undoped lattice, in eV", "methods_and_checks": ["Plane-wave PAW calculations in VASP 6.6.1 (our patched build) of ordered supercells with the undoped lattice, on r²SCAN's structures (with rVV10 in a layered host), with no spin–orbit coupling. Our own script unfolds their bands onto the host's. It's over the k-points that were run, and counts the dopant's own bands. It's negative where they overlap, and isn't given where the carriers are clearly free or a band is partly filled."], "members": [{"member": "1.56% of the Cd sites (2.3×10²⁰ cm⁻³)", "note": "In TASK it has a moment. In TASK and LAK its carriers are neither clearly free nor clearly bound. In TASK a band edge isn't well defined.", "TASK": -0.149}, {"member": "3.12% of the Cd sites (4.5×10²⁰ cm⁻³)", "note": "In r²SCAN, TASK and LAK it has a moment. In r²SCAN, TASK and LAK its carriers are neither clearly free nor clearly bound. In r²SCAN, TASK and LAK a band edge isn't well defined.", "TASK": 0.004, "LAK": -0.339}, {"member": "6.25% of the Cd sites (9.0×10²⁰ cm⁻³)", "note": "In HSE06, r²SCAN, TASK and LAK it has a moment. In HSE06, r²SCAN, TASK and LAK its carriers are neither clearly free nor clearly bound. In HSE06, TASK and LAK a band edge isn't well defined.", "HSE06": -0.357, "TASK": -0.047, "LAK": -0.371}], "agreement": {"margin": 0.01, "all methods": {"on_each_member's_sign": {"agree": 1, "disagree": 0, "too_close_to_tell": 1}, "on_each_pair's_order": {"agree": 1, "disagree": 0}}, "LAK against TASK": {"on_each_member's_sign": {"agree": 1, "disagree": 0, "too_close_to_tell": 1}, "on_each_pair's_order": {"agree": 1, "disagree": 0}, "mean_difference": -0.334, "mean_absolute_difference_as_percent_of_the_mean_size": 1307.8, "mean_absolute_difference_in_changes_between_members_as_percent_of_their_mean_size": 37.3}}}, {"quantity": "the change in the gap between the host's band edges, at the undoped lattice, in eV", "methods_and_checks": ["Plane-wave PAW calculations in VASP 6.6.1 (our patched build) of ordered supercells with the undoped lattice, on r²SCAN's structures (with rVV10 in a layered host), with no spin–orbit coupling. Our own script unfolds their bands onto the host's. None of these functionals has the carriers' dynamical screening, which narrows a real doped crystal's gap, and only the hybrid has part of their exchange. The gap's narrowing by carriers missed our check: for Si in β-Ga₂O₃ and Zn in GaAs, HSE06 gave only about 12% of that inferred from measurements, and the meta-GGAs about 5%. For 11 isovalent dopants in tetrahedral hosts and In₂O₃, HSE06's change of gap, with the lattice free, always had the measured sign, and a median error of 0.02 eV, or 18% (15 to 34% in the meta-GGAs). It missed our check on the differences between one host's dopants. The array's shape matters. For 147 dopants in two shapes of cell, scaled to one concentration, r²SCAN's change of gap differed by a median of 0.012 eV (28% of it), and for one in ten by over 0.04 eV, or more than its own size. The edges are the host's own, at Γ and at Γ, and each is the mean of any states that the dopant splits, at one k-point of the cell. Its own states, a split-off one or another valley may lie further into the gap."], "members": [{"member": "1.56% of the Cd sites (2.3×10²⁰ cm⁻³)", "note": "In TASK it has a moment. In TASK and LAK its carriers are neither clearly free nor clearly bound. In TASK a band edge isn't well defined.", "r²SCAN": -0.064, "LAK": -0.064}, {"member": "3.12% of the Cd sites (4.5×10²⁰ cm⁻³)", "note": "In r²SCAN, TASK and LAK it has a moment. In r²SCAN, TASK and LAK its carriers are neither clearly free nor clearly bound. In r²SCAN, TASK and LAK a band edge isn't well defined."}, {"member": "6.25% of the Cd sites (9.0×10²⁰ cm⁻³)", "note": "In HSE06, r²SCAN, TASK and LAK it has a moment. In HSE06, r²SCAN, TASK and LAK its carriers are neither clearly free nor clearly bound. In HSE06, TASK and LAK a band edge isn't well defined.", "r²SCAN": -0.177}]}, {"quantity": "the change in the gap once the lattice is free, in eV", "methods_and_checks": ["Plane-wave PAW calculations in VASP 6.6.1 (our patched build) of ordered supercells with the undoped lattice, on r²SCAN's structures (with rVV10 in a layered host), with no spin–orbit coupling. Our own script unfolds their bands onto the host's. None of these functionals has the carriers' dynamical screening, which narrows a real doped crystal's gap, and only the hybrid has part of their exchange. The gap's narrowing by carriers missed our check: for Si in β-Ga₂O₃ and Zn in GaAs, HSE06 gave only about 12% of that inferred from measurements, and the meta-GGAs about 5%. For 11 isovalent dopants in tetrahedral hosts and In₂O₃, HSE06's change of gap, with the lattice free, always had the measured sign, and a median error of 0.02 eV, or 18% (15 to 34% in the meta-GGAs). It missed our check on the differences between one host's dopants. The array's shape matters. For 147 dopants in two shapes of cell, scaled to one concentration, r²SCAN's change of gap differed by a median of 0.012 eV (28% of it), and for one in ten by over 0.04 eV, or more than its own size. The edges are the host's own, at Γ and at Γ, and each is the mean of any states that the dopant splits, at one k-point of the cell. Its own states, a split-off one or another valley may lie further into the gap. To that is added the undoped host's change of gap, in r²SCAN, under the strain that would free the doped cell."], "members": [{"member": "1.56% of the Cd sites (2.3×10²⁰ cm⁻³)", "note": "In TASK it has a moment. In TASK and LAK its carriers are neither clearly free nor clearly bound. In TASK a band edge isn't well defined.", "r²SCAN": -0.075, "LAK": -0.075}, {"member": "3.12% of the Cd sites (4.5×10²⁰ cm⁻³)", "note": "In r²SCAN, TASK and LAK it has a moment. In r²SCAN, TASK and LAK its carriers are neither clearly free nor clearly bound. In r²SCAN, TASK and LAK a band edge isn't well defined."}, {"member": "6.25% of the Cd sites (9.0×10²⁰ cm⁻³)", "note": "In HSE06, r²SCAN, TASK and LAK it has a moment. In HSE06, r²SCAN, TASK and LAK its carriers are neither clearly free nor clearly bound. In HSE06, TASK and LAK a band edge isn't well defined.", "r²SCAN": -0.217}]}, {"quantity": "the lattice's mean linear strain over the dopants' density, in Å³", "methods_and_checks": ["r²SCAN in VASP 6.6.1 (our patched build): the stress of an ordered supercell, relaxed at the undoped lattice, over the host's stiffness. Against measured lattices, for 17 dopants in Si, Ge, diamond, GaAs, GaSb and two oxides, the median error in the strain over the dopants' density was 0.25 Å³, or 9%, with every sign right, which passed our check. In those oxides, Nb's in SrTiO₃ was 1% too large, and Sn's in In₂O₃ 37% too small. It has no layered host."], "members": [{"member": "1.56% of the Cd sites (2.3×10²⁰ cm⁻³)", "note": "In TASK it has a moment. In TASK and LAK its carriers are neither clearly free nor clearly bound. In TASK a band edge isn't well defined.", "r²SCAN": 5.06}, {"member": "3.12% of the Cd sites (4.5×10²⁰ cm⁻³)", "note": "In r²SCAN, TASK and LAK it has a moment. In r²SCAN, TASK and LAK its carriers are neither clearly free nor clearly bound. In r²SCAN, TASK and LAK a band edge isn't well defined.", "r²SCAN": 4.72}, {"member": "6.25% of the Cd sites (9.0×10²⁰ cm⁻³)", "note": "In HSE06, r²SCAN, TASK and LAK it has a moment. In HSE06, r²SCAN, TASK and LAK its carriers are neither clearly free nor clearly bound. In HSE06, TASK and LAK a band edge isn't well defined.", "r²SCAN": 4.58}]}]}